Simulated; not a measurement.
{"formula": "Rh(SO4)F", "space_group": "P-1", "property": "elastic stiffness", "method": {"name": "r²SCAN, from the stresses under strains of about 1% with the atoms relaxed, at 0 K", "program": "dft", "known_error": "In our tests of r²SCAN on semiconductors and insulators without moments, the bulk modulus was typically 6% from the measured one (167 crystals), and the shear modulus 4%, mostly too high (57)."}, "notes": ["The constants are the independent ones, in Voigt's notation, with x along a and y in the plane of a and b.", "The first three moduli are a polycrystal's, as Hill's means of Reuss's and Voigt's bounds, and they give the sound speeds and the Debye temperature. The hydrostatic bulk modulus is a single crystal's, in the limit of zero pressure. The minimum conductivity is Cahill's estimate of what vibrations alone would carry in the same solid fully disordered, at high temperature, and isn't the crystal's.", "An elastically stable crystal can still have unstable vibrations.", "The remaining notes are on the crystal's structure and ground state.", "In our tests on compounds of Rh, Ir, Pd, Pt or Au with oxygen or a halogen, the gap in r²SCAN was typically 30 to 50% narrower than HSE06's, which may itself be too wide."], "values": {"bulk_modulus_GPa": 67.8, "shear_modulus_GPa": 41.0, "young_modulus_GPa": 102, "poisson_ratio": 0.25, "elastically_stable": true, "elastic_constants_GPa": {"C11": 101, "C12": 40.9, "C13": 36.9, "C22": 154, "C23": 58.8, "C33": 129, "C44": 73.0, "C55": 45.6, "C66": 30.5, "C14": -18.6, "C15": 2.6, "C16": -11.3, "C24": -24.1, "C25": 13.4, "C26": -17.5, "C34": 6.1, "C35": -10.7, "C36": -10.7, "C45": -13.8, "C46": 11.3, "C56": -13.4}, "density_g_per_cm3": 4.43, "hydrostatic_bulk_modulus_GPa": 62.5, "bulk_modulus_bounds_GPa": [62.5, 73.0], "shear_modulus_bounds_GPa": [35.7, 46.3], "universal_anisotropy_index": 1.7, "bulk_over_shear_modulus": 1.65, "young_moduli_along_x_y_z_GPa": [81.8, 109, 90.8], "linear_compressibilities_along_x_y_z_per_TPa": [7.91, 3.61, 4.47], "longitudinal_sound_speed_km_per_s": 5.26, "transverse_sound_speed_km_per_s": 3.04, "mean_sound_speed_km_per_s": 3.38, "debye_temperature_K": 443, "minimum_lattice_thermal_conductivity_W_per_m_K": 1.2}, "structure": {"cell": {"a": 5.039, "b": 5.185, "c": 7.211, "alpha": 68.28, "beta": 69.28, "gamma": 84.33}, "sites": [["Rh", "1a", 0, 0, 0], ["Rh", "1f", 0.5, 0, 0.5], ["S", "2i", 0.0646, 0.3628, 0.2646], ["O", "2i", 0.164, 0.6575, 0.1651], ["O", "2i", 0.1729, 0.2364, 0.4436], ["O", "2i", 0.1791, 0.2238, 0.1077], ["O", "2i", 0.2506, 0.6486, 0.65], ["F", "2i", 0.3774, 0.0716, 0.7692]], "relaxed_in": "r²SCAN", "starting_structure": "a calculated one from the Open Quantum Materials Database"}, "ground_state": {"method": "r²SCAN", "program": "dft", "energy_above_hull_meV_per_atom": 0, "magnetic_order": "none"}, "run_times": {"this_property": ["r²SCAN relaxation in a fixed cell for the elastic constants, 13 runs (14 atoms, 120 k-points): from 10 s (2 steps) to 20 s (5 steps) on 16 vCPUs (AMD EPYC), summing to 3.3 min."]}}